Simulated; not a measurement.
{"formula": "(NH4)2PO3F·H2O", "space_group": "P2_1/c", "property": "relaxed structure and formation energy", "method": {"name": "r²SCAN+rVV10", "program": "dft", "known_error": "On molecular and organic crystals with hydrogen in our tests, none with a Hubbard U, it put 14 formation energies 0.1 eV per atom below their measured enthalpies, and made volumes 5% too small, on average. Its competing phases and elements may have used any of our builds. Put on one zero, their energies agreed within 0.13 meV per atom in nine of ten, but about one magnetic run in fifty ended in another state."}, "notes": ["The hull is built from a list of measured and predicted phases of these elements, in the same method. Most of those were relaxed by a learned potential and then loosely by DFT, which in a few left the potential's cell as it was.", "The formation energy leaves out zero-point energy, which matters with so much hydrogen, and in our tests those of compounds rich in N–H bonds lay 0.06 to 0.19 eV per atom below their measured enthalpies.", "The cohesive energy is relative to free atoms, and not to free molecules.", "A label such as N1 counts that element's sites, in the structure's order.", "Our list of phases has no other structure of this formula, so none was compared.", "In a crystal of molecules, the gap in r²SCAN+rVV10 was typically 35 to 45% narrower than by G₀W₀ in our tests."], "structure": {"cell": {"a": 6.194, "b": 8.169, "c": 12.647, "beta": 99.34}, "sites": [["N", "4e", 0.1795, 0.1823, 0.3551], ["N", "4e", 0.214, 0.6796, 0.402], ["H", "4e", 0.0558, 0.7154, 0.4072], ["H", "4e", 0.0412, 0.1119, 0.3305], ["H", "4e", 0.1734, 0.2115, 0.8101], ["H", "4e", 0.1931, 0.2091, 0.4362], ["H", "4e", 0.2129, 0.5893, 0.345], ["H", "4e", 0.2878, 0.6378, 0.4768], ["H", "4e", 0.3014, 0.7222, 0.8787], ["H", "4e", 0.335, 0.0681, 0.0941], ["H", "4e", 0.3098, 0.1088, 0.3433], ["H", "4e", 0.399, 0.5693, 0.6778], ["P", "4e", 0.2984, 0.0803, 0.6379], ["O", "4e", 0.157, 0.0362, 0.7209], ["O", "4e", 0.2233, 0.2342, 0.5755], ["O", "4e", 0.3837, 0.546, 0.6011], ["O", "4e", 0.4582, 0.5732, 0.8217], ["F", "4e", 0.2538, 0.5626, 0.0509]], "relaxed_in": "r²SCAN+rVV10", "before_relaxation": {"source": "a measured one from the Crystallography Open Database", "space_group": "P2_1/c", "cell": {"a": 6.308, "b": 8.317, "c": 12.758, "beta": 98.4}, "sites": [["N", "4e", 0.1782, 0.1768, 0.3556], ["N", "4e", 0.214, 0.6832, 0.4022], ["H", "4e", 0.052, 0.704, 0.416], ["H", "4e", 0.063, 0.103, 0.334], ["H", "4e", 0.157, 0.231, 0.827], ["H", "4e", 0.17, 0.2, 0.425], ["H", "4e", 0.202, 0.608, 0.358], ["H", "4e", 0.278, 0.654, 0.483], ["H", "4e", 0.294, 0.748, 0.88], ["H", "4e", 0.298, 0.061, 0.095], ["H", "4e", 0.298, 0.127, 0.341], ["H", "4e", 0.362, 0.573, 0.67], ["P", "4e", 0.3004, 0.077, 0.6414], ["O", "4e", 0.1638, 0.0364, 0.7261], ["O", "4e", 0.2216, 0.2222, 0.5761], ["O", "4e", 0.3359, 0.5422, 0.6006], ["O", "4e", 0.4611, 0.5741, 0.8208], ["F", "4e", 0.2598, 0.57, 0.06]]}}, "values": {"formation_energy_eV_per_atom": -1.174, "energy_above_hull_meV_per_atom": 11, "cohesive_energy_eV_per_atom": 3.88, "band_gap_eV": 5.53, "gap_is_direct": false, "least_direct_gap_eV": 5.56, "density_g_per_cm3": 1.6, "volume_Å3_per_atom": 8.77, "magnetic_order": "none", "dimensions_of_bonding": 0, "is_polar": false, "nearest_neighbours_Å": {"H–O": 0.98, "N–H": 1.03, "P–O": 1.51, "P–F": 1.6}, "neighbours": {"N1 and N2": "4 H at 1.03 to 1.04 Å", "H1, H2, H3, H4, H5, H6, H7 and H9": "1 N at 1.03 to 1.04 Å, facing 1 O at 1.75 to 1.86 Å (N–H···O 159 to 175°)", "H8 and H10": "1 O at 0.98 Å, facing 1 O at 1.76 to 1.80 Å (O–H···O 168 to 175°)", "P": "3 O (1 at 1.51 and 2 at 1.52 Å) and 1 F at 1.60 Å", "O1, O2 and O4": "1 P at 1.51 to 1.52 Å", "O3": "2 H at 0.98 Å (105° apart)", "F": "1 P at 1.60 Å"}, "lowest_mixture_of_other_formulas": [{"formula": "NH4H2PO4", "space_group": "Fdd2", "share_of_atoms": 0.667, "formation_energy_eV_per_atom": -1.296, "structure_is_from": "the Materials Project"}, {"formula": "NH4F", "space_group": "P-43m", "share_of_atoms": 0.333, "formation_energy_eV_per_atom": -0.962, "structure_is_from": "our own calculations"}], "energy_above_that_mixture_meV_per_atom": 11}, "measured": ["Measured at 120 K: a = 6.308 Å, b = 8.317 Å, c = 12.758 Å and β = 98.40° (Durand et al., Spectrochimica Acta A, Molecular Spectroscopy 34, 123, 1978; COD 1529827). The relaxed volume is 4.6% smaller. In the measured cell, the relaxed fractional coordinates put the farthest atom 0.30 Å from its measured place.", "Measured: volume 9.20 Å³/atom (diffraction)."], "notes_on_the_results": {"notes": ["DFT reaches this structure both by itself and after a learned potential has taken the relaxation's first steps. No distortion of lower symmetry was looked for, except any that an order of spins or orbitals brings, so the crystal may be unstable against one.", "The strongest bonds, judged by their lengths, form separate NH₄, PO₃F and H₂O groups, and the shortest contact between those is H–O at 1.75 Å. Between atoms other than H it is O–O at 2.73 Å.", "The formation energy is relative to N₂ molecules, H₂ molecules, black P (measured enthalpies usually start from red P or else from white P, which lies higher), O₂ molecules and F₂ molecules.", "The NH₄F in the mixture lies 11 meV per atom below a measured form, which is in space group P6_3mc (COD 2107259).", "No moments survive from a start with parallel spins.", "The band gap is indirect, from the zone-boundary point k = (0.5, 0, 0) to Γ. The least direct gap lies at Γ. Here k is in the reciprocal axes of the conventional cell."]}, "run_times": {"relaxation_and_ground_state": ["The learned potential PET-MAD, first guess at the structure, which DFT may not use (72 atoms): 41 s on 4 vCPUs (AMD EPYC).", "r²SCAN+rVV10 single point, 2 runs (72 atoms, 16 k-points, spin-polarised): 9 s each on 16 vCPUs (AMD EPYC).", "r²SCAN+rVV10 relaxation, 4 runs (72 atoms): from 8 s (12 k-points, 6 steps) to 30 s (16 k-points, 11 steps) on 16 vCPUs, summing to 77 s.", "r²SCAN+rVV10 single point with band energies, 2 runs (72 atoms, 16 k-points): 14 s (bands at 28 k-points) and 45 s (bands at 90 k-points) on 16 vCPUs.", "Together these used 44 vCPU-minutes."]}}